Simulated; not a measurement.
{"formula": "TeSe3O", "space_group": "P1", "property": "electric field gradients and quadrupole couplings", "method": {"name": "r²SCAN+rVV10", "program": "dft", "known_error": "In our tests on 74 crystals, 83 quadrupole couplings of various elements lay typically 10% from the measured ones, and within 25% four times in five, though small ones can be far off."}, "notes": ["The gradients are for atoms at rest. Vzz is the tensor's principal value of largest size. A coupling is the size of eQVzz/h, for the isotope's tabulated quadrupole moment Q (Stone, IAEA, INDC(NDS)-0833, 2021). A site's number counts its element's sites in the structure's order.", "Spin–orbit coupling is left out, which can move the gradients at and beside Te. In our tests it moved some heavy elements' by next to nothing, and Bi's in Bi₂Se₃ by over half.", "The remaining notes are on the crystal's structure and ground state.", "The gap in r²SCAN+rVV10 is typically 20 to 30% too narrow, by our tests."], "caution": "The crystal's structure or ground state is in some doubt; see the notes after the results.", "structure": {"cell": {"a": 4.244, "b": 8.382, "c": 8.021, "alpha": 80.02, "beta": 84.12, "gamma": 76.17}, "sites": [["Te", "1a", 0, 0, 0], ["Te", "1a", 0.4194, 0.1276, 0.6129], ["Se", "1a", 0.1905, 0.6781, 0.0562], ["Se", "1a", 0.1379, 0.7744, 0.5102], ["Se", "1a", 0.2838, 0.3642, 0.8166], ["Se", "1a", 0.4877, 0.6732, 0.2886], ["Se", "1a", 0.8934, 0.5628, 0.6702], ["Se", "1a", 1.0449, 0.2538, 0.3942], ["O", "1a", 0.0837, 1.0224, 0.7573], ["O", "1a", 0.5671, 0.0151, 0.9612]], "relaxed_in": "r²SCAN+rVV10", "starting_structure": "a calculated one from the Alexandria database"}, "values": {"sites": {"Te1": {"Vzz_1e21_V_per_m2": -38.3, "asymmetry": 0.58}, "Te2": {"Vzz_1e21_V_per_m2": 46.3, "asymmetry": 0.73}, "Se1": {"Vzz_1e21_V_per_m2": -50.1, "asymmetry": 0.4}, "Se2": {"Vzz_1e21_V_per_m2": -52.3, "asymmetry": 0.46}, "Se3": {"Vzz_1e21_V_per_m2": -46.7, "asymmetry": 0.55}, "Se4": {"Vzz_1e21_V_per_m2": -62.3, "asymmetry": 0.37}, "Se5": {"Vzz_1e21_V_per_m2": -53.1, "asymmetry": 0.43}, "Se6": {"Vzz_1e21_V_per_m2": 38.2, "asymmetry": 0.17}, "O1": {"Vzz_1e21_V_per_m2": 13.6, "asymmetry": 0.61, "Vzz_axis": "at 21° to its shortest bond (to Te)", "isotope": "17O", "quadrupole_coupling_size_MHz": 8.44, "highest_NQR_line_MHz": 2.38}, "O2": {"Vzz_1e21_V_per_m2": 10.9, "asymmetry": 0.31, "Vzz_axis": "towards a neighbouring Te", "isotope": "17O", "quadrupole_coupling_size_MHz": 6.73, "highest_NQR_line_MHz": 1.98}}}, "ground_state": {"method": "r²SCAN+rVV10", "program": "dft", "energy_above_hull_meV_per_atom": 134, "magnetic_order": "none"}, "notes_on_the_results": {"notes": ["By Löwdin's projections, O1's p orbital along the axis of Vzz holds 1.41 electrons, and the two across it 1.79 each on average; O2's p orbital along the axis of Vzz holds 1.47 electrons, and the two across it 1.79 each on average. These counts move charge from anions to cations, so they compare only between sites with like neighbours, and to about 0.03 electron. In our tests such counts followed large changes of a gradient, but not always those of about 10%.", "The remaining notes are on the crystal's structure and ground state.", "The crystal's relaxation moved far from the starting structure."]}, "run_times": {"this_property": ["r²SCAN+rVV10 single point with electric field gradients (10 atoms, 144 k-points): 16 s on 16 vCPUs (AMD EPYC).", "r²SCAN+rVV10 single point (10 atoms, 144 k-points): 26 s on 16 vCPUs (AMD EPYC).", "Together these used 11 vCPU-minutes."]}}